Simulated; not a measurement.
{"material": "amorphous Ge₄₃Si₂₀Se₃₇", "family": "selector and phase-change alloys", "design": {"base": "Ge", "second": "Si", "second_percent": 20, "third": "Se", "third_percent": 37, "fourth": null, "fourth_percent": 0}, "nominal_atomic_percent": {"Ge": 43.0, "Se": 37.0, "Si": 20.0}, "method": "One cell of this glass, which learned potentials quenched from the melt and DFT then relaxed. One cell's values scatter about the glass's. The melts were cooled under a load, which was chosen to bring six trial glasses near their measured densities. So fast a quench leaves more disorder than a real glass has, and the composition may really crystallise or unmix. VASP then calculated the cells in r²SCAN+rVV10 at one k-point, without spin. A cell counts as relaxed if no force is over 0.15 eV/Å. A learned potential proposes how the ions follow a strain or a field, and directions in which it slides are pinned. That can leave one cell's modulus a fifth too high. The moduli are Voigt's averages, an upper bound. Neighbours are counted within 0.4 Å of the sum of their covalent radii but not across four-membered rings, and their means are over the atoms. The mean bond length averages each kind of bond's median. The formation energy is from the elements' crystals and molecules, whose runs had their own cutoff and k-meshes, with no correction. The electrons' responses are plain r²SCAN's. The spectrum is of independent electrons on a finer mesh, with the empty bands raised by HSE06's shift. Tauc's line is fitted where α is 100,000 to 400,000 per cm. The index is at 1550 nm, from that spectrum alone. The index leaves out the defects' absorption, below the Tauc gap or under 0.25 eV in r²SCAN. A nearly gapless cell's index can be a fifth from the others'.", "check_against_measurements": {"summary": "Against measurements on chalcogenide films and glasses, this method's mean error, and its root-mean-square error in a change, were: density 3% low and 4% (32 cases, and 1 with no value); Young's modulus 14% low and 20% (32 cases); index 7% high and 11% (18 cases); dielectric constant κ 4% high and 24% (8 cases, and 2 with no value); Tauc gap 22% low and 29% (27 cases). Over amorphous materials of all sorts, they were 1% high and 2% for 50 bond lengths, and 1% high and 13% for 53 coordination numbers. Between like materials the Tauc gap did no better than predicting no change. There were too few cases to judge dielectric constant κ. No formation energy or thermal conductivity was compared.", "properties": {"density": {"bar": "met", "least_change_taken_as_resolved": "10%"}, "Young's modulus": {"bar": "missed, with an error in a change of 20%, against a bar of 13% and 44% for predicting no change", "least_change_taken_as_resolved": "22%"}, "refractive index": {"bar": "missed, with an error in a change of 11%, against a bar of 3.5% and 22% for predicting no change", "least_change_taken_as_resolved": "13%"}, "mean bond length": {"bar": "missed, with an error in a change of 2.7% among films, against a bar of 2% and 22% for predicting no change", "least_change_taken_as_resolved": "4%"}, "mean coordination number": {"bar": "missed, with an error in a change of 13% (15% among films), against a bar of 10% and 69% for predicting no change", "least_change_taken_as_resolved": "17%"}}, "failed": {"Tauc gap, between like materials": "an error in a change of 29%, against a bar of 9% and 24% for predicting no change"}}, "atoms_in_the_cell": {"Ge": 43, "Se": 37, "Si": 20}, "density_g_per_cm3": 4.383, "youngs_modulus_gpa": 46.732, "mean_coordination": 3.28, "mean_bond_length_angstrom": 2.419, "formation_energy_ev_per_atom": -0.075, "refractive_index": 3.68, "tauc_gap_ev": 0.854, "bulk_modulus_gpa": 31.446, "shear_modulus_gpa": 18.658, "hse06_gap_between_levels_at_gamma_ev": 0.365, "failures": ["It gave no response to a field. Its gap in r²SCAN is under 0.25 eV, which is too narrow for a finite field."], "structure_from_the_learned_potential": {"cubic_cell_side_angstrom": 13.573, "positions_angstrom": {"Ge": [[10.129, 2.09, 1.671], [6.198, 9.527, 3.32], [6.148, 7.196, 2.567], [9.143, 2.067, 9.082], [2.701, 2.14, 8.743], [3.777, 5.907, 7.737], [12.474, 0.462, 5.629], [3.419, 12.197, 0.044], [10.822, 3.732, 10.002], [9.34, 2.564, 6.667], [5.272, 3.56, 2.387], [0.37, 1.544, 9.173], [13.218, 5.68, 7.367], [2.979, 4.467, 9.579], [12.455, 12.932, 12.407], [0.76, 9.281, 3.484], [6.61, 1.593, 8.91], [7.667, 1.634, 5.025], [12.507, 13.411, 8.078], [5.409, 4.809, 6.115], [4.695, 4.838, 11.378], [10.216, 5.901, 9.099], [2.283, 6.032, 4.284], [11.146, 10.111, 9.516], [8.663, 12.92, 5.084], [4.699, 5.495, 3.797], [7.421, 6.088, 6.668], [8.395, 10.95, 3.517], [1.808, 6.845, 6.581], [3.721, 1.612, 2.733], [13.483, 1.485, 11.568], [12.637, 3.415, 8.324], [5.845, 2.312, 6.57], [4.559, 7.208, 12.228], [11.714, 2.779, 6.145], [4.462, 12.505, 11.391], [3.172, 9.194, 11.671], [3.52, 1.534, 6.548], [4.428, 1.111, 10.165], [7.703, 10.888, 9.95], [7.673, 2.776, 2.76], [9.529, 4.994, 6.891], [10.694, 9.703, 3.084]], "Se": [[12.122, 7.275, 8.774], [0.74, 7.011, 2.761], [6.806, 12.595, 8.238], [10.843, 13.161, 4.125], [4.074, 10.653, 9.988], [8.023, 8.935, 13.264], [5.048, 10.45, 1.231], [4.978, 7.708, 8.833], [12.372, 9.69, 4.817], [11.228, 4.293, 1.953], [9.499, 10.143, 7.578], [4.742, 9.387, 5.236], [9.902, 12.084, 10.646], [0.868, 4.724, 10.689], [10.233, 7.438, 2.366], [1.196, 12.117, 11.853], [6.012, 1.917, 13.18], [11.585, 5.282, 5.488], [8.055, 8.015, 5.381], [6.574, 4.401, 9.906], [4.537, 13.089, 3.742], [1.048, 3.971, 4.695], [9.777, 1.92, 12.816], [8.346, 12.248, 1.485], [6.84, 12.375, 12.014], [12.627, 6.61, 13.071], [7.743, 5.359, 13.432], [8.644, 7.426, 10.108], [8.627, 4.621, 4.003], [11.766, 10.305, 0.972], [3.204, 12.806, 7.153], [2.732, 6.528, 0.055], [13.149, 11.242, 8.633], [1.072, 3.67, 0.904], [1.35, 8.215, 10.492], [12.404, 0.468, 1.084], [1.758, 9.213, 7.005]], "Si": [[8.332, 6.8, 3.417], [6.91, 6.51, 8.947], [11.669, 2.963, 12.079], [2.441, 0.556, 1.008], [6.456, 7.26, 0.192], [2.535, 10.003, 4.983], [2.692, 12.365, 4.995], [1.83, 2.118, 12.948], [0.889, 0.144, 4.324], [7.026, 10.916, 0.23], [2.251, 2.04, 4.559], [5.781, 4.147, 0.069], [4.069, 2.492, 12.042], [1.849, 10.479, 13.307], [12.565, 4.372, 0.154], [8.947, 12.314, 7.353], [0.616, 13.08, 2.074], [10.217, 13.535, 8.874], [0.354, 10.706, 1.599], [1.079, 6.56, 12.026]]}}, "structure_relaxed_by_dft": {"cubic_cell_side_angstrom": 13.577, "positions_angstrom": {"Ge": [[10.245, 2.137, 1.803], [6.144, 9.615, 3.296], [6.169, 7.245, 2.606], [9.165, 2.073, 9.077], [2.736, 2.145, 8.792], [3.81, 5.923, 7.707], [12.498, 0.437, 5.641], [3.388, 12.255, 13.545], [10.85, 3.74, 10.01], [9.37, 2.561, 6.649], [5.264, 3.574, 2.417], [0.404, 1.557, 9.253], [13.281, 5.672, 7.361], [3.04, 4.508, 9.551], [12.407, 12.869, 12.362], [0.785, 9.257, 3.457], [6.624, 1.648, 8.882], [7.677, 1.653, 5.02], [12.521, 13.463, 8.118], [5.398, 4.804, 6.098], [4.663, 4.737, 11.425], [10.282, 5.939, 9.101], [2.244, 6.048, 4.252], [11.13, 10.107, 9.591], [8.649, 12.92, 5.089], [4.675, 5.529, 3.78], [7.431, 6.024, 6.675], [8.392, 10.909, 3.56], [1.839, 6.872, 6.557], [3.718, 1.624, 2.734], [13.454, 1.445, 11.623], [12.684, 3.414, 8.322], [5.824, 2.324, 6.539], [4.545, 7.171, 12.223], [11.748, 2.76, 6.135], [4.443, 12.477, 11.339], [3.207, 9.204, 11.663], [3.491, 1.547, 6.553], [4.492, 1.121, 10.2], [7.689, 10.869, 9.889], [7.686, 2.717, 2.692], [9.568, 4.976, 6.937], [10.733, 9.734, 3.11]], "Se": [[12.168, 7.339, 8.673], [0.62, 6.96, 2.788], [6.781, 12.625, 8.198], [10.857, 13.131, 4.158], [3.989, 10.662, 9.904], [7.952, 8.951, 13.188], [4.981, 10.483, 1.198], [5.04, 7.728, 8.816], [12.447, 9.695, 4.827], [11.282, 4.365, 1.956], [9.373, 10.123, 7.687], [4.725, 9.303, 5.231], [9.867, 12.093, 10.674], [0.92, 4.729, 10.677], [10.185, 7.507, 2.309], [1.124, 12.079, 11.793], [6.076, 1.981, 13.199], [11.61, 5.257, 5.508], [8.128, 7.946, 5.415], [6.625, 4.381, 9.991], [4.576, 13.097, 3.789], [1.028, 3.951, 4.692], [9.793, 1.966, 12.926], [8.381, 12.206, 1.488], [6.795, 12.411, 12.024], [12.599, 6.65, 12.978], [7.801, 5.403, 13.573], [8.666, 7.417, 10.128], [8.629, 4.574, 4.013], [11.823, 10.253, 0.961], [3.149, 12.803, 7.19], [2.656, 6.645, 0.059], [13.032, 11.196, 8.436], [1.072, 3.701, 0.902], [1.353, 8.271, 10.452], [12.301, 0.322, 1.116], [1.831, 9.228, 7.041]], "Si": [[8.355, 6.744, 3.419], [6.931, 6.474, 8.966], [11.672, 2.966, 12.119], [2.413, 0.562, 1.016], [6.431, 7.275, 0.198], [2.554, 9.981, 4.981], [2.71, 12.348, 5.01], [1.809, 2.119, 12.97], [0.899, 0.092, 4.32], [6.991, 10.94, 0.225], [2.229, 2.027, 4.555], [5.824, 4.208, 0.135], [4.057, 2.46, 12.089], [1.852, 10.49, 13.273], [12.581, 4.432, 0.135], [8.937, 12.326, 7.358], [0.592, 13.062, 2.068], [10.21, 13.536, 8.89], [0.384, 10.706, 1.579], [1.065, 6.613, 11.968]]}}, "run_times": ["melt and quench on a learned NEP in LAMMPS, and an anneal on PET-MAD-S 1.6, 6 runs (100 atoms): 1,031 to 1,481 s each on 4 vCPUs (AMD EPYC, Intel Xeon).", "r²SCAN+rVV10 relaxation in VASP, 6 runs (100 atoms): 332 to 3,028 s each on 16 vCPUs (AMD EPYC, Intel Xeon).", "r²SCAN response to a field in VASP, 3 runs (100 atoms): 2,165 to 2,889 s each on 16 vCPUs (AMD EPYC).", "r²SCAN+rVV10 force constants in VASP, 3 runs (100 atoms): 484 to 1,434 s each on 16 vCPUs (AMD EPYC).", "r²SCAN+rVV10 elastic constants in VASP, 6 runs (100 atoms): 586 to 1,346 s each on 16 vCPUs (AMD EPYC, Intel Xeon).", "HSE06 levels in VASP, 4 runs (100 atoms): 99 to 224 s each on 16 vCPUs (AMD EPYC, Intel Xeon).", "r²SCAN optical spectrum in VASP, 4 runs (100 atoms): 426 to 622 s each on 16 vCPUs (AMD EPYC, Intel Xeon).", "r²SCAN response to a field in VASP, with no result: 55 s on 16 vCPUs (Intel Xeon)."]}